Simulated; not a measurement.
{"material": "YRh on GaN(10-10)", "family": "contacts to nitride semiconductors", "design": {"semiconductor": "GaN", "face": "(10-10)", "contact": "YRh"}, "name": "YRh on GaN(10-10)", "semiconductor": "GaN", "semiconductor_face": "(10-10)", "contact": "YRh", "contact_structure": "relaxed from COD 2310893", "contact_space_group": "Pm-3m", "spin": "none, so any magnetic order is left out", "terminating_element": null, "segregated_element": null, "method": "Periodic cells of alternating semiconductor and contact, each with two interfaces and its own orientation of the contact, which takes the strain. The learned potential PET-MAD chose each cell's endings and arrangement. Our DFT code then relaxed all but the semiconductor's middle in r²SCAN (PAW, 480 eV). A barrier joins r²SCAN's Fermi level to the bulk's HSE06 band edges through the electrostatic potential in that middle, with spin–orbit coupling in the valence edge. It and the interface energy are means of the cell's two interfaces. The interface energy is against the bulk semiconductor and the strained contact, whose strain energy is the learned potential's, at the chemical potentials given, which are in the middle of any range that is left free, and against the pure element for any added atoms. That with no reservoir has each cell at the potentials that favour it least, of those that the two crystals allow. A relaxation has settled once its forces are under 0.12 eV/Å and the next step promises under 0.03 eV, or once they are under 0.35 eV/Å and two steps have gained under 0.03 eV.", "check_against_measurements": {"summary": "This method failed its comparison with measurements on such contacts. Against published electron barriers of 13 contacts on GaN and AlN, it was 1.16 eV off (root mean square), though studies of n-type and p-type layers differ by more than that among themselves. Within one study, the difference between two contacts was 1.00 eV off, which is worse than the 0.42 eV of predicting none. AlGaN₂, BN, most compounds and interface energies are unchecked. That comparison came before the search was made to favour stoichiometric faces, and a rerun of most of its cases was still worse than predicting none. The calculated gaps of GaN and AlN are 3.15 and 5.61 eV, against a measured 3.43 (Liu et al., MRS Proceedings) and 6.02 (Physical Review B 82, 075208, 2010). So these values are this method's, and aren't known to be a real contact's.", "properties": {}}, "notes": ["with one cell, the barrier is that of the arrangement found, and another search could give a different one", "every interface is clean and at 0 K; the search lets the outer 3 to 4 Å of each crystal mix, which for a reactive metal can take up most or all of the contact, as that may be only 11 Å thick", "the search is short and can miss the lowest arrangement, and the barriers have no image lowering or band bending", "the k-mesh is shifted to leave out the zone's centre, so states at a band's very edge aren't sampled; a negative barrier means that the Fermi level lies in the band, and its size is rough", "VASP supplied the band edges' small steps from the k-mesh to the true extrema, and the spin–orbit shift", "in choosing the cells, any more or less N than a stoichiometric face has was priced at whichever end of the semiconductor's range of chemical potentials favours it least"], "electron_barrier_eV": 0.44, "hole_barrier_eV": 2.71, "hse06_band_gap_eV": 3.15, "interface_energy_J_per_m2": 0.04, "interface_energy_with_no_reservoir_J_per_m2": 0.97, "values_are": "means over the cells", "cells_without_a_result": 0, "barrier_standard_error_eV": 0.27, "barrier_standard_error_is": "from the 0.27 eV by which such a contact's cells usually scatter", "chemical_potentials_against_the_elements_eV": {"Ga": -0.65, "N": -0.65, "Y": -0.89, "Rh": -0.89}, "cells": [{"contact_face": "(100)", "contact_strains_percent": [1.4, -6.7], "area_angstrom2": 66.2, "formula": "Ga63N68Rh24Y29", "electron_barrier_eV": 0.44, "hole_barrier_eV": 2.71, "interface_energy_J_per_m2": 0.04, "rough_electron_barriers_at_the_semiconductors_upper_and_lower_faces_from_the_field_in_its_middle_eV": [0.38, 0.5], "k_mesh": [4, 4, 1], "largest_force_eV_per_angstrom": 0.039, "relaxation_settled": true, "thickest_mixed_layer_angstrom": 0.9, "contact_atoms": 53, "contact_atoms_over_3.6_angstrom_from_the_semiconductors": 31, "structure_from_the_learned_potential": {"lattice_angstrom": [[6.377, 0.0, 0.0], [0.0, 10.388, 0.0], [0.005, -1.836, 38.102]], "species": ["Rh", "Rh", "Rh", "Rh", "Rh", "Rh", "Y", "Y", "Y", "Y", "Y", "Y", "N", "N", "Ga", "Ga", "N", "N", "N", "N", "N", "N", "Ga", "Ga", "Ga", "Ga", "Ga", "Ga", "Ga", "Ga", "N", "N", "N", "N", "N", "N", "N", "N", "Ga", "Ga", "Ga", "Ga", "Ga", "N", "Ga", "N", "Ga", "N", "Ga", "N", "Ga", "N", "Ga", "N", "Ga", "N", "Ga", "N", "Ga", "N", "Ga", "N", "Ga", "N", "Ga", "N", "Ga", "N", "Ga", "N", "Ga", "N", "Ga", "N", "Ga", "N", "Ga", "N", "Ga", "N", "Ga", "N", "Ga", "N", "Ga", "N", "Ga", "N", "Ga", "N", "Ga", "N", "Ga", "N", "Ga", "N", "Ga", "N", "Ga", "N", "Ga", "N", "Ga", "N", "Ga", "N", "Ga", "Ga", "N", "N", "Ga", "Ga", "N", "N", "N", "N", "Ga", "Ga", "Ga", "Ga", "N", "N", "Ga", "Ga", "N", "N", "N", "Ga", "Ga", "N", "N", "N", "Ga", "Ga", "Ga", "Ga", "N", "N", "N", "N", "Y", "Y", "N", "N", "Y", "Y", "Y", "Ga", "Rh", "Rh", "Rh", "Rh", "Rh", "Rh", "Y", "Y", "Y", "Y", "Y", "Y", "Rh", "Rh", "Rh", "Rh", "Rh", "Rh", "Y", "Y", "Y", "Y", "Y", "Y", "Rh", "Rh", "Rh", "Rh", "Rh", "Rh", "Y", "Y", "Y", "Y", "Y", "Y"], "cartesian_positions_angstrom": [[1.596, 8.931, -13.597], [4.783, 8.931, -13.597], [1.596, 1.674, -13.565], [4.783, 1.674, -13.565], [1.593, 5.354, -13.302], [4.782, 5.354, -13.301], [0.002, 3.339, -11.974], [3.19, 3.339, -11.974], [6.379, 7.352, -11.911], [3.191, 7.351, -11.91], [4.779, 0.093, -10.702], [1.59, 0.093, -10.702], [1.593, 8.214, -10.242], [4.781, 8.214, -10.242], [1.593, 5.208, -10.18], [4.781, 5.208, -10.18], [4.779, 3.183, -10.147], [1.591, 3.183, -10.147], [3.184, 0.636, -9.268], [6.373, 0.636, -9.268], [3.187, 5.808, -9.223], [-0.002, 5.808, -9.223], [-0.001, 7.783, -9.113], [3.187, 7.783, -9.113], [6.374, 2.556, -9.11], [3.186, 2.556, -9.11], [3.188, 10.402, -7.413], [0.0, 10.402, -7.413], [3.188, 5.182, -7.347], [0.0, 5.182, -7.346], [3.188, 8.439, -7.341], [6.377, 8.439, -7.341], [6.376, 3.233, -7.333], [3.188, 3.233, -7.333], [4.782, 0.63, -6.465], [1.594, 0.63, -6.465], [4.782, 5.837, -6.453], [1.594, 5.837, -6.453], [1.594, 7.795, -6.412], [4.783, 7.795, -6.412], [1.594, 2.581, -6.409], [4.782, 2.581, -6.409], [4.783, 0.004, -4.602], [4.782, 8.434, -4.601], [4.783, 5.196, -4.59], [4.782, 3.241, -4.601], [1.594, 0.004, -4.602], [1.594, 8.434, -4.601], [1.594, 5.196, -4.59], [1.594, 3.241, -4.601], [3.188, 7.792, -3.682], [3.188, 5.836, -3.682], [3.188, 2.599, -3.682], [3.188, 0.642, -3.682], [6.377, 7.792, -3.682], [6.377, 5.836, -3.682], [6.377, 2.599, -3.682], [6.377, 0.642, -3.682], [6.377, 0.002, -1.841], [6.377, 8.433, -1.841], [6.377, 5.196, -1.841], [6.377, 3.239, -1.841], [3.188, 0.002, -1.841], [3.188, 8.433, -1.841], [3.188, 5.196, -1.841], [3.188, 3.239, -1.841], [4.783, 7.792, -0.92], [4.783, 5.836, -0.92], [4.783, 2.599, -0.92], [4.783, 0.642, -0.92], [1.594, 7.792, -0.92], [1.594, 5.836, -0.92], [1.594, 2.599, -0.92], [1.594, 0.642, -0.92], [1.594, 0.002, 0.92], [1.594, 8.433, 0.92], [1.594, 5.196, 0.92], [1.594, 3.239, 0.92], [4.783, 0.002, 0.92], [4.783, 8.433, 0.92], [4.783, 5.196, 0.92], [4.783, 3.239, 0.92], [6.377, 7.792, 1.841], [6.377, 5.836, 1.841], [6.377, 2.599, 1.841], [6.377, 0.642, 1.841], [3.188, 7.792, 1.841], [3.188, 5.836, 1.841], [3.188, 2.599, 1.841], [3.188, 0.642, 1.841], [3.188, 0.002, 3.682], [3.188, 8.433, 3.682], [3.188, 5.196, 3.682], [3.188, 3.239, 3.682], [6.377, 0.002, 3.682], [6.377, 8.433, 3.682], [6.377, 5.196, 3.682], [6.377, 3.239, 3.682], [1.597, 7.805, 4.602], [1.594, 5.85, 4.573], [1.595, 2.585, 4.572], [1.594, 0.63, 4.64], [4.781, 7.805, 4.602], [4.782, 5.85, 4.573], [4.783, 2.585, 4.572], [4.782, 0.63, 4.64], [4.782, 5.198, 6.37], [1.596, 5.198, 6.37], [4.782, 3.232, 6.415], [1.595, 3.232, 6.415], [4.785, 10.384, 6.486], [1.593, 10.384, 6.486], [1.602, 8.439, 6.482], [4.777, 8.439, 6.482], [6.377, 5.87, 7.254], [3.188, 5.88, 7.262], [3.189, 2.551, 7.283], [6.377, 2.547, 7.283], [0.002, 7.822, 7.372], [3.19, 7.83, 7.403], [3.189, 0.606, 7.455], [6.377, 0.605, 7.458], [6.377, 5.15, 8.998], [3.189, 5.159, 9.003], [3.188, 3.232, 9.097], [6.376, 3.228, 9.095], [0.002, 8.432, 9.288], [3.19, 0.08, 9.355], [0.001, 10.42, 9.358], [3.19, 8.454, 9.425], [1.596, 5.674, 9.992], [4.782, 5.675, 9.993], [4.784, 2.741, 10.015], [1.594, 2.742, 10.014], [4.839, 7.593, 10.119], [1.544, 7.592, 10.119], [4.781, 0.767, 10.349], [1.597, 0.768, 10.349], [4.786, 3.395, 11.917], [1.59, 3.396, 11.916], [3.192, 5.247, 12.001], [0.004, 5.272, 11.994], [4.882, 7.385, 12.094], [1.509, 7.379, 12.096], [6.376, 1.508, 12.207], [3.194, 8.853, 12.353], [3.187, 1.808, 12.351], [0.006, 8.529, 12.917], [1.546, 10.388, 14.171], [4.828, 10.39, 14.172], [4.808, 3.446, 14.165], [1.567, 3.446, 14.166], [4.753, 7.009, 14.282], [1.628, 7.011, 14.283], [0.004, 8.679, 15.956], [0.004, 5.206, 15.766], [0.004, 1.746, 15.824], [3.192, 8.71, 15.897], [3.192, 5.185, 15.777], [3.192, 1.761, 15.856], [1.595, 10.429, 17.661], [1.606, 6.919, 17.565], [1.588, 3.484, 17.549], [4.787, 10.429, 17.661], [4.778, 6.919, 17.566], [4.794, 3.484, 17.549], [0.006, 8.668, 19.357], [0.006, 5.201, 19.296], [0.006, 1.775, 19.337], [3.194, 8.671, 19.337], [3.194, 5.196, 19.299], [3.194, 1.777, 19.343], [1.6, 10.432, 21.068], [1.6, 6.913, 21.019], [1.598, 3.49, 21.108], [4.787, 10.432, 21.068], [4.786, 6.913, 21.019], [4.788, 3.49, 21.108], [0.008, 8.672, 22.807], [0.007, 5.223, 22.828], [0.006, 1.757, 22.828], [3.196, 8.672, 22.802], [3.195, 5.222, 22.83], [3.195, 1.758, 22.83]]}, "structure_relaxed_in_r2scan": {"lattice_angstrom": [[6.377, 0.0, 0.0], [0.0, 10.388, 0.0], [0.003, -1.814, 37.957]], "species": ["Rh", "Rh", "Rh", "Rh", "Rh", "Rh", "Y", "Y", "Y", "Y", "Y", "Y", "N", "N", "Ga", "Ga", "N", "N", "N", "N", "N", "N", "Ga", "Ga", "Ga", "Ga", "Ga", "Ga", "Ga", "Ga", "N", "N", "N", "N", "N", "N", "N", "N", "Ga", "Ga", "Ga", "Ga", "Ga", "N", "Ga", "N", "Ga", "N", "Ga", "N", "Ga", "N", "Ga", "N", "Ga", "N", "Ga", "N", "Ga", "N", "Ga", "N", "Ga", "N", "Ga", "N", "Ga", "N", "Ga", "N", "Ga", "N", "Ga", "N", "Ga", "N", "Ga", "N", "Ga", "N", "Ga", "N", "Ga", "N", "Ga", "N", "Ga", "N", "Ga", "N", "Ga", "N", "Ga", "N", "Ga", "N", "Ga", "N", "Ga", "N", "Ga", "N", "Ga", "N", "Ga", "N", "Ga", "Ga", "N", "N", "Ga", "Ga", "N", "N", "N", "N", "Ga", "Ga", "Ga", "Ga", "N", "N", "Ga", "Ga", "N", "N", "N", "Ga", "Ga", "N", "N", "N", "Ga", "Ga", "Ga", "Ga", "N", "N", "N", "N", "Y", "Y", "N", "N", "Y", "Y", "Y", "Ga", "Rh", "Rh", "Rh", "Rh", "Rh", "Rh", "Y", "Y", "Y", "Y", "Y", "Y", "Rh", "Rh", "Rh", "Rh", "Rh", "Rh", "Y", "Y", "Y", "Y", "Y", "Y", "Rh", "Rh", "Rh", "Rh", "Rh", "Rh", "Y", "Y", "Y", "Y", "Y", "Y"], "cartesian_positions_angstrom": [[1.594, 8.837, -13.579], [4.784, 8.837, -13.579], [1.6, 1.666, -13.46], [4.778, 1.666, -13.46], [1.593, 5.354, -13.26], [4.784, 5.354, -13.26], [0.0, 3.33, -11.951], [3.189, 3.334, -11.95], [6.377, 7.35, -11.881], [3.189, 7.353, -11.884], [4.783, 0.1, -10.719], [1.593, 0.1, -10.719], [1.595, 8.243, -10.181], [4.782, 8.243, -10.181], [1.595, 5.228, -10.197], [4.782, 5.228, -10.197], [4.783, 3.208, -10.093], [1.594, 3.208, -10.093], [3.188, 0.643, -9.262], [6.377, 0.644, -9.262], [3.188, 5.822, -9.212], [0.0, 5.823, -9.214], [0.0, 7.804, -9.101], [3.188, 7.803, -9.101], [6.377, 2.566, -9.102], [3.188, 2.565, -9.102], [3.188, 10.41, -7.429], [0.0, 10.41, -7.428], [3.188, 5.188, -7.366], [0.0, 5.188, -7.366], [3.188, 8.454, -7.313], [6.377, 8.454, -7.313], [6.377, 3.241, -7.306], [3.188, 3.241, -7.306], [4.783, 0.641, -6.461], [1.594, 0.641, -6.461], [4.783, 5.843, -6.448], [1.594, 5.843, -6.448], [1.594, 7.801, -6.415], [4.783, 7.801, -6.415], [1.594, 2.587, -6.41], [4.783, 2.587, -6.41], [4.783, 0.005, -4.616], [4.783, 8.437, -4.586], [4.783, 5.198, -4.603], [4.783, 3.244, -4.585], [1.594, 0.005, -4.616], [1.594, 8.437, -4.586], [1.594, 5.198, -4.603], [1.594, 3.244, -4.585], [3.188, 7.792, -3.682], [3.188, 5.836, -3.682], [3.188, 2.599, -3.682], [3.188, 0.642, -3.682], [6.377, 7.792, -3.682], [6.377, 5.836, -3.682], [6.377, 2.599, -3.682], [6.377, 0.642, -3.682], [6.377, 0.002, -1.841], [6.377, 8.433, -1.841], [6.377, 5.196, -1.841], [6.377, 3.239, -1.841], [3.188, 0.002, -1.841], [3.188, 8.433, -1.841], [3.188, 5.196, -1.841], [3.188, 3.239, -1.841], [4.783, 7.792, -0.92], [4.783, 5.836, -0.92], [4.783, 2.599, -0.92], [4.783, 0.642, -0.92], [1.594, 7.792, -0.92], [1.594, 5.836, -0.92], [1.594, 2.599, -0.92], [1.594, 0.642, -0.92], [1.594, 0.002, 0.92], [1.594, 8.433, 0.92], [1.594, 5.196, 0.92], [1.594, 3.239, 0.92], [4.783, 0.002, 0.92], [4.783, 8.433, 0.92], [4.783, 5.196, 0.92], [4.783, 3.239, 0.92], [6.377, 7.792, 1.841], [6.377, 5.836, 1.841], [6.377, 2.599, 1.841], [6.377, 0.642, 1.841], [3.188, 7.792, 1.841], [3.188, 5.836, 1.841], [3.188, 2.599, 1.841], [3.188, 0.642, 1.841], [3.188, 0.002, 3.682], [3.188, 8.433, 3.682], [3.188, 5.196, 3.682], [3.188, 3.239, 3.682], [6.377, 0.002, 3.682], [6.377, 8.433, 3.682], [6.377, 5.196, 3.682], [6.377, 3.239, 3.682], [1.597, 7.803, 4.612], [1.595, 5.849, 4.562], [1.594, 2.587, 4.584], [1.594, 0.632, 4.627], [4.78, 7.803, 4.612], [4.782, 5.849, 4.562], [4.782, 2.587, 4.583], [4.783, 0.632, 4.627], [4.782, 5.203, 6.376], [1.595, 5.203, 6.376], [4.782, 3.236, 6.413], [1.595, 3.236, 6.413], [4.784, 10.387, 6.49], [1.593, 10.387, 6.49], [1.603, 8.442, 6.474], [4.775, 8.442, 6.474], [6.376, 5.872, 7.238], [3.188, 5.881, 7.244], [3.188, 2.558, 7.306], [6.377, 2.553, 7.303], [0.0, 7.824, 7.383], [3.189, 7.832, 7.423], [3.188, 0.613, 7.435], [6.377, 0.611, 7.438], [6.376, 5.158, 9.005], [3.188, 5.168, 9.009], [3.189, 3.239, 9.104], [6.377, 3.234, 9.096], [0.001, 8.434, 9.269], [3.188, 0.077, 9.359], [0.0, 10.421, 9.364], [3.189, 8.451, 9.388], [1.594, 5.682, 9.952], [4.781, 5.683, 9.954], [4.786, 2.745, 10.039], [1.591, 2.746, 10.039], [4.837, 7.59, 10.131], [1.543, 7.589, 10.132], [4.782, 0.773, 10.309], [1.595, 0.774, 10.309], [4.791, 3.409, 11.918], [1.587, 3.411, 11.918], [3.188, 5.23, 12.047], [0.0, 5.283, 12.043], [4.896, 7.363, 12.072], [1.497, 7.354, 12.074], [6.377, 1.522, 12.249], [3.193, 8.805, 12.411], [3.189, 1.799, 12.395], [0.005, 8.531, 12.922], [1.528, 10.366, 14.14], [4.851, 10.368, 14.142], [4.815, 3.436, 14.146], [1.565, 3.436, 14.147], [4.758, 7.003, 14.241], [1.624, 7.004, 14.243], [0.002, 8.664, 15.936], [0.002, 5.202, 15.758], [0.002, 1.721, 15.818], [3.191, 8.707, 15.885], [3.191, 5.18, 15.758], [3.19, 1.738, 15.857], [1.593, 10.412, 17.612], [1.605, 6.917, 17.516], [1.592, 3.471, 17.519], [4.788, 10.412, 17.612], [4.777, 6.917, 17.516], [4.79, 3.471, 17.519], [0.003, 8.661, 19.333], [0.003, 5.217, 19.251], [0.003, 1.74, 19.29], [3.191, 8.661, 19.3], [3.191, 5.213, 19.247], [3.191, 1.739, 19.304], [1.597, 10.407, 21.026], [1.6, 6.928, 20.984], [1.596, 3.47, 21.011], [4.786, 10.407, 21.026], [4.783, 6.928, 20.984], [4.787, 3.47, 21.011], [0.004, 8.672, 22.806], [0.003, 5.214, 22.725], [0.003, 1.732, 22.745], [3.192, 8.666, 22.785], [3.192, 5.212, 22.722], [3.192, 1.734, 22.75]]}}], "notes_on_the_results": {"notes": ["in cell 1 one or more of the contact's atoms have at least four N neighbours, as in their nitride, which the mixed layer's thickness can miss; the barrier is that of this reacted interface", "the search could add or remove atoms at the chemical potentials given, as if from a reservoir, and the interface energy includes what that gained; had the two crystals been their only source, with pure elements left over, the same cells would give 0.97 J/m², or less if those elements reacted in turn"]}, "run_times": ["structure search with the learned potential PET-MAD (184 atoms): 838 s on 16 vCPUs (AMD EPYC).", "r²SCAN relaxation in our DFT code (184 atoms): 249 s on 16 vCPUs (AMD EPYC).", "r²SCAN single point in our DFT code (184 atoms): 1,957 s on 16 vCPUs (AMD EPYC)."]}